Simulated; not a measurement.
{"formula": "AuCl3", "space_group": "P2_1/c", "property": "relaxed structure and ground state", "method": {"name": "vdW-DF2", "program": "VASP 6.6.1", "in_general": "The crystal is relaxed with density functional theory in VASP, a plane-wave PAW code, using vdW-DF2, a nonlocal van der Waals functional, with spin. DFT starts from a learned potential's guess (PET-MAD or PET-OMat) where that lies near the starting structure, and from the starting structure too where the guess goes far. A few collinear magnetic orders are tried wherever a moment survives, and the relaxation keeps the starting symmetry unless such an order lowers it. All this is at 0 K, for perfectly ordered crystals, without zero-point energy, spin–orbit coupling or a Hubbard U. VASP gives the energies, forces and stresses, and our own optimiser moves the atoms and the cell, with the stress corrected for the finite cutoff."}, "values": {"volume_Å3_per_atom": 28.74, "density_g_per_cm3": 4.38, "formation_energy_eV_per_atom": -0.469, "band_gap_eV": 0.83, "least_direct_gap_eV": 0.89, "magnetic_order": "none"}, "structure": {"cell": {"a": 6.602, "b": 11.376, "c": 6.819, "beta": 116.12}, "sites": [["Au", "4e", 0.0501, 0.0891, 0.2377], ["Cl", "4e", 0.1833, 0.6576, 0.1073], ["Cl", "4e", 0.27, 0.0098, 0.0575], ["Cl", "4e", 0.366, 0.1781, 0.5147]], "relaxed_in": "vdW-DF2", "starting_structure": "a measured one from the Crystallography Open Database", "before_relaxation": {"space_group": "P2_1/c", "cell": {"a": 6.57, "b": 11.04, "c": 6.44, "beta": 113.3}, "sites": [["Au", "4e", 0.0415, 0.0868, 0.2337], ["Cl", "4e", 0.18, 0.662, 0.105], ["Cl", "4e", 0.258, 0.003, 0.059], ["Cl", "4e", 0.335, 0.169, 0.509]]}}, "measured": ["Measured at an unlisted temperature: a = 6.570 Å, b = 11.040 Å, c = 6.440 Å and β = 113.30° (Clark et al., Acta Crystallographica, 1958; COD 2310075). The relaxed volume is 7.2% larger. In the measured cell, the relaxed fractional coordinates put every atom within 0.22 Å of its measured place."], "notes_on_the_results": {"notes": ["Relaxed AuCl₃: space group P2_1/c, 16 atoms in the primitive cell, 28.74 Å³ per atom, 4.38 g/cm³", "Neighbours: Au has 4 Cl at 2.34 to 2.46 Å [AuCl₄ square, angles 85 to 93°]. Cl1 has 1 Au at 2.35 Å. Cl2 has 2 Au at 2.45 and 2.46 Å (95° apart). Cl3 has 1 Au at 2.34 Å. The shortest Au–Au distance is 3.63 Å.", "The strongest bonds, judged by their lengths, form separate Au₂Cl₆ groups, and the shortest contact between those is Cl–Cl at 3.43 Å.", "DFT ends in this structure both from the starting structure and from a learned potential's guess.", "Formation energy: −0.469 eV per atom, from fcc Au (space group Fm-3m) and Cl₂ molecules.", "Magnetism: no moments survive from a start with parallel spins.", "Band gap (vdW-DF2): 0.83 eV, indirect, from the zone-boundary point k = (0.5, 0, 0) to a point near k = (0.56, 0.01, −0.35). The least direct gap is 0.89 eV, at the zone-boundary point k = (0.5, 0, 0). Here k is in the reciprocal axes of the conventional cell."]}, "run_times": {"this_calculation": ["VASP, vdW-DF2 single point, 4 runs (16 atoms): from 79 s (12 k-points, spin-polarised, light settings) to 3.0 min (64 k-points) on 32 vCPUs, summing to 8.2 min.", "The learned potential PET-OMat, finite-difference Hessian to precondition DFT's relaxation, 5 runs (16 atoms): 10 to 12 s each on 4 vCPUs (AMD EPYC), summing to 54 s.", "VASP, vdW-DF2 relaxation, 5 runs (16 atoms): from 2.9 min (12 k-points, 3 steps) to 8.0 min (48 k-points, 5 steps) on 32 vCPUs, summing to 31 min.", "VASP, vdW-DF2 single point with band energies (16 atoms, 48 k-points, bands at 126 k-points): 6.2 min on 32 vCPUs (AMD EPYC).", "Together these used 24 vCPU-hours."]}}